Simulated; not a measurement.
{"formula": "Sr3CaBr8", "space_group": "R-3m", "property": "effective masses", "method": {"name": "r²SCAN+rVV10 without spin–orbit coupling or phonons, as the bare bands' conductivity masses, averaged over each edge's carriers at 300 K", "program": "The DFT code and BoltzTraP2 26.3.1", "known_error": "In our tests against HSE06 with spin–orbit coupling, r²SCAN's mean masses were 8% off for the electrons of 12 semiconductors and 13% off for the holes of nine, which were mostly too light."}, "notes": ["A carrier's mass is the harmonic mean over directions.", "The distance to the next band is the least at one k-point, among the states within 0.1 eV of the edge.", "The remaining notes are on the crystal's structure and ground state.", "The gap of a halide in r²SCAN+rVV10 is typically 25 to 35% too narrow, by our tests."], "structure": {"cell": {"a": 9.032, "c": 17.873}, "sites": [["Sr", "9d", 0.5, 0, 0.5], ["Ca", "3b", 0, 0, 0.5], ["Br", "6c", 0, 0, 0.2519], ["Br", "18h", 0.16, 0.84, 0.585]], "relaxed_in": "r²SCAN+rVV10", "starting_structure": "a calculated one from the Alexandria database"}, "values": {"electron_mass_mₑ": 0.51, "electron_masses_by_direction_mₑ": {"in the ab plane": 0.47, "along c": 0.6}, "electron_density_of_states_mass_mₑ": 0.48, "effective_density_of_conduction_states_at_300_K_per_cm3": 8.4e+18, "conduction_bottom_at": "Γ", "distance_to_the_next_conduction_band_eV": 0.2, "hole_mass_mₑ": 1.2, "hole_masses_by_direction_mₑ": {"in the ab plane": 1.8, "along c": 0.67}, "hole_density_of_states_mass_mₑ": 1.2, "effective_density_of_valence_states_at_300_K_per_cm3": 3.4e+19, "valence_top_at": "Γ", "distance_to_the_next_valence_band_eV": 0.28}, "ground_state": {"method": "r²SCAN+rVV10", "program": "dft", "energy_above_hull_meV_per_atom": 47, "magnetic_order": "none"}, "run_times": {"this_property": ["r²SCAN+rVV10 single point with band energies (12 atoms, 3×3×3 k-mesh, bands at 26 k-points): 12 s on 4 vCPUs (AMD EPYC).", "r²SCAN+rVV10 single point with band energies, 4 runs (12 atoms, 3×3×3 k-mesh): from 7 s (bands at 113 k-points) to 19 s (bands at 320 k-points) on 16 vCPUs, summing to 48 s.", "BoltzTraP2, band interpolation and Boltzmann transport (12 atoms, 9 bands, 179 irreducible k-points): 4 s on 4 vCPUs (AMD EPYC).", "Together these used 14 vCPU-minutes."]}}